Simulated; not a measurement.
{"formula": "Cs2Te5", "space_group": "Cmcm", "property": "effective masses", "method": {"name": "r²SCAN+rVV10 without spin–orbit coupling or phonons, as the bare bands' conductivity masses, averaged over each edge's carriers at 300 K", "program": "The DFT code and BoltzTraP2 26.3.1", "known_error": "In our tests against HSE06 with spin–orbit coupling, r²SCAN's mean masses were 8% off for the electrons of 12 semiconductors and 13% off for the holes of nine, which were mostly too light."}, "notes": ["A carrier's mass is the harmonic mean over directions.", "The distance to the next band is the least at one k-point, among the states within 0.1 eV of the edge.", "Spin–orbit coupling on its heavy atoms can change the masses markedly.", "The remaining notes are on the crystal's structure and ground state.", "Without spin–orbit coupling, a narrow gap in r²SCAN+rVV10 of a compound of Sb, Te, Hg or Tl can be too wide as well as too narrow."], "values": {"electron_mass_mₑ": 0.35, "electron_masses_by_direction_mₑ": {"along b": 0.14, "along c": 0.89, "along a": 3.6}, "electron_density_of_states_mass_mₑ": 0.99, "effective_density_of_conduction_states_at_300_K_per_cm3": 2.5e+19, "conduction_bottom_at": "Γ", "distance_to_the_next_conduction_band_eV": 0.32, "hole_mass_mₑ": 0.47, "hole_masses_by_direction_mₑ": {"along a": 0.27, "along c": 0.62, "along b": 0.95}, "hole_density_of_states_mass_mₑ": 0.55, "effective_density_of_valence_states_at_300_K_per_cm3": 1e+19, "valence_top_at": "Γ", "distance_to_the_next_valence_band_eV": 0.2}, "structure": {"cell": {"a": 9.37, "b": 12.266, "c": 10.166}, "sites": [["Cs", "4c", 0, 0.0689, 0.25], ["Cs", "4c", 0, 0.711, 0.25], ["Te", "4c", 0, 0.3881, 0.25], ["Te", "16h", 0.2317, 0.3915, 0.0386]], "relaxed_in": "r²SCAN+rVV10", "starting_structure": "a calculated one from the Materials Project"}, "ground_state": {"method": "r²SCAN+rVV10", "program": "dft", "energy_above_hull_meV_per_atom": 0, "magnetic_order": "none"}, "run_times": {"this_property": ["r²SCAN+rVV10 single point with band energies, 6 runs (14 atoms, 48 k-points): from 12 s (bands at 26 k-points) to 38 s (bands at 320 k-points) on 16 vCPUs (AMD EPYC), summing to 3.0 min.", "r²SCAN+rVV10 single point with band energies (14 atoms, 48 k-points, bands at 1 k-point): 24 s on 4 vCPUs (AMD EPYC).", "BoltzTraP2, band interpolation and Boltzmann transport (14 atoms, 4 bands, 644 irreducible k-points): 11 s on 4 vCPUs (AMD EPYC).", "Together these used 50 vCPU-minutes."]}}